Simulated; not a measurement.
{"formula": "RbNa2PuI6", "space_group": "R3", "property": "refractive index and optical absorption", "method": {"name": "r²SCAN+rVV10 by independent particles, moved to HSE06's gap, without excitons, local fields, phonons or spin–orbit coupling", "program": "dft", "known_error": "We have no test on magnets, and in our tests on 54 other crystals with direct gaps over 1.2 eV, it missed the refractive index measured below the gap by 3% on average."}, "notes": ["Spin–orbit coupling, which is left out, splits a partly filled f shell, and may change the gap and this spectrum markedly.", "The onsets share the error of HSE06's gap. We have no test on such magnets, and in our tests on four magnetic dioxides of actinides HSE06 missed the measured gap by 0.3 eV on average.", "Coordinates of k are in the reciprocal axes of the conventional cell.", "The remaining notes are on the crystal's structure and ground state.", "A partly filled 5f shell has several states in r²SCAN, and a calculation can end in one that is up to 0.1 eV per atom above the lowest, with another gap and another ranking of the magnetic orders.", "r²SCAN puts the filled 5f levels of plutonium too high and the empty ones too low, so the real gap may be much wider than r²SCAN's, as it was by 1.5 to 2 eV in our tests of three dioxides.", "With spin–orbit coupling a gap in r²SCAN+rVV10 is usually too narrow, so it needn't be nearer the real one than the gap without.", "r²SCAN+rVV10 can choose the wrong magnetic order, or give one to a crystal that really has none."], "caution": "Some of these results are doubtful; see the notes after them.", "values": {"refractive_index_at_long_wavelengths": 1.8, "electronic_permittivity": 3.25, "refractive_index_at_589_nm": 1.84, "refractive_index_at_589_nm_by_polarisation": {"across c": 1.84, "along c": 1.85}, "birefringence_at_long_wavelengths": 0.008, "birefringence_at_589_nm": 0.009, "abbe_number": 27, "onset_of_direct_absorption_at_1_per_μm_eV": 3.74, "onset_above_band_gap_eV": 0.86, "onset_of_direct_absorption_at_10_per_μm_eV": 5.26, "direct_absorption_at_589_nm_per_μm": 0, "efficiency_of_an_ideal_solar_cell_0.5_μm_thick_by_direct_absorption_percent": 1.2}, "structure": {"cell": {"a": 8.097, "c": 22.277}, "sites": [["Rb", "3a", 0, 0, 0], ["Na", "3a", 0, 0, 0.1924], ["Na", "3a", 0, 0, 0.7086], ["Pu", "3a", 0, 0, 0.5212], ["I", "9b", 0.0077, 0.3382, 0.1138], ["I", "9b", 0.076, 0.7335, 0.2765]], "relaxed_in": "r²SCAN+rVV10", "starting_structure": "a calculated one from the Alexandria database"}, "ground_state": {"method": "r²SCAN+rVV10", "program": "dft", "energy_above_hull_meV_per_atom": 44, "magnetic_order": "ferromagnetic", "kind_of_order_is_decided_in_this_method": false}, "notes_on_the_results": {"notes": ["Every transition is moved up by 1.88 eV, which makes the least direct gap 2.93 eV, as in HSE06. The band gap in HSE06 is 2.88 eV, and without phonons nothing is absorbed between the two.", "The transition across r²SCAN+rVV10's least direct gap, at the zone-boundary point k = (0, 0.5, 1), is forbidden or nearly so: its Kane energy 2|p|²/m is under 0.01 eV. No transition at that point up to 3.0 eV higher has a mean Kane energy of 1 eV.", "Direct absorption that is under 1 per μm, but can still matter in a thick piece, begins at the least direct gap of 2.93 eV.", "Some polarisation reaches 1 per μm at 3.21 eV, but from 3.49 to 3.72 eV none does, and only at 3.94 eV do they all. By axis, it is first reached at 3.74 eV across c and 3.73 eV along c. In between, the strongest absorption falls back to 0.01 per μm, at 3.62 eV.", "Up to 10 eV, the mean ε₂, smoothed by 0.1 eV, has peaks of 0.46 at 4.0 eV, 1.3 at 5.6 eV, 3.7 at 7.3 eV and 6.2 at 8.9 eV.", "Sunlight (AM1.5G) offers 2.6 mA/cm² above the band gap of 2.88 eV, of which a film 500 nm thick on a mirror, with no reflection at its front, absorbs 0.5 by direct transitions. With only the radiative loss of a perfect absorber with that gap, a film's efficiency would be 1.2%. That is as uncertain as the absorption near the edge.", "The shift exceeds the gap that it corrects, so the strength of the absorption near the edge is uncertain. Where that absorption is strong, the index is uncertain too, even at long wavelengths. In a magnet one shift for all transitions is crude, and those within an ion's own shell, which colour many such crystals, are missing. Its magnetic order, with its orbitals, has less symmetry than the given structure, and so adds to any difference between polarisations. Domains, or warmth, would average that part out. With Pu, spin–orbit coupling could lower the edge by anything from almost nothing to about 1.2 eV, and no value from this spectrum is corrected for that. If p, d or f levels of Pu and I form a band edge, spin–orbit coupling mixes them, which can brighten a weak or forbidden transition, though not one that parity forbids, and can shrink the spread between polarisations. r²SCAN+rVV10 misplaces the f levels of Pu, so the transitions from or to them are unreliable.", "The order of its spins splits polarisations that the given structure makes alike, so the spread of the onsets is unsure, and the birefringence may owe something to that order.", "A weaker band lies below the main absorption, and the onset at 1 per μm may be either's.", "The remaining notes are on the crystal's structure and ground state.", "The ground state's moments on plutonium are the spins alone, without the orbital moments that spin–orbit coupling brings. The real moments on plutonium, and their order, may be quite different, or they may vanish.", "The magnetic order is undecided, since the lowest states are too close to rank with confidence.", "A distortion to a lower symmetry shifts atoms by up to 0.03 Å, which is averaged out in the structure that is given."]}, "run_times": {"this_property": ["HSE06 single point with band energies, 2 runs (10 atoms, 3×3×3 k-mesh, bands at 7 k-points, spin-polarised): 25 to 34 min each on 16 vCPUs (Intel Xeon).", "PBEsol+U single point, 2 runs (10 atoms, 8 k-points, spin-polarised): 25 to 76 s each on 4 vCPUs (Intel Xeon).", "PBEsol+U search for the lowest filling of the orbitals (10 atoms, 8 k-points, spin-polarised, light settings): 2.1 min on 4 vCPUs (Intel Xeon).", "r²SCAN+rVV10 single point with independent-particle optics, with its SCF unconverged (10 atoms, 120 k-points, 82 empty bands, spin-polarised): 18 min on 16 vCPUs (Intel Xeon).", "r²SCAN+rVV10 single point with independent-particle optics (10 atoms, 120 k-points, 82 empty bands, k·p interpolation between the k-points, spin-polarised): 23 min on 32 vCPUs (Intel Xeon).", "r²SCAN+rVV10 single point with independent-particle optics (10 atoms, 120 k-points, 1 k-point for the optics, 31 empty bands, spin-polarised): 21 min on 16 vCPUs (Intel Xeon).", "Together these used 39 vCPU-hours."]}}